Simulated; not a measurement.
{"formula": "Cu3Au4Ga2", "space_group": "C2/m", "property": "Bader charges", "method": {"name": "r²SCAN, with Bader's analysis of the density", "program": "our DFT code", "known_error": "In our tests on over 100 crystals, our DFT code's and VASP's mean charges of an element differed by 0.01 e in the median, and by about 0.3 e at most, in perchlorates, where our DFT code's match a calculation with all the electrons."}, "notes": ["Sites are numbered by element in the order of the structure's list, and are given only where an element's atoms differ by 0.05 e or more.", "A Bader charge is not an oxidation state: in a salt it's usually smaller, and in an alloy it also counts how the atoms share the space.", "Our own script averages the atoms' charges, and gives any maximum of the density on a bond between two like atoms of a non-metal or metalloid to those atoms.", "Electrons between the atoms, as in an electride, count as an atom's unless the density has a maximum there.", "The values leave out spin–orbit coupling."], "structure": {"cell": {"a": 8.499, "b": 3.986, "c": 8.213, "beta": 103.87}, "sites": [["Cu", "2a", 0, 0, 0], ["Cu", "4i", 0.3378, 0, 0.4509], ["Au", "4i", 0.0168, 0, 0.3345], ["Au", "4i", 0.3385, 0, 0.1086], ["Ga", "4i", 0.3177, 0, 0.7627]], "relaxed_in": "r²SCAN", "starting_structure": "a calculated one from the Alexandria database"}, "values": {"mean_charges_e": {"Cu": 0.26, "Au": -0.51, "Ga": 0.63}, "charges_of_unlike_sites_e": {"Cu1": 0.33, "Cu2": 0.22, "Au1": -0.54, "Au2": -0.48}, "mean_basin_volumes_Å3": {"Cu": 11.6, "Au": 18.8, "Ga": 12.4}}, "ground_state": {"method": "r²SCAN", "program": "our DFT code", "energy_above_hull_meV_per_atom": 45, "magnetic_order": "none"}, "notes_on_the_results": {"notes": ["The remaining notes are on the crystal's structure and ground state.", "The crystal's relaxation began in space group P-1 with 9 atoms in the primitive cell, and ended within 0.03 Å of the higher symmetry of space group C2/m."]}, "run_times": {"this_property": ["Our DFT code, r²SCAN single point with Bader charges (9 atoms, 756 k-points): 47 s on 16 vCPUs (Intel Xeon)."]}}